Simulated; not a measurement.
{"reaction": "ZnMeF → ZnF + Me", "what": "Loss of Me from fluoro(methyl)zinc as a radical, in the gas", "ligands": {"Me": "methyl"}, "about": "Each species is calculated as one uncharged molecule in vacuum, in its lowest form found, whatever its form in a real solid, liquid or vapour. Molecules are chosen to fill series, and some have never been made.", "series": ["Loss of X from ZnFX as a radical, in the gas", "Loss of Me from ZnMeZ as a radical, in the gas"], "method": {"program": "The DFT code, in Gaussian basis sets, with all electrons and scalar relativity (X2C).", "structures": "Shapes, conformers and spins were searched with the learned potential OrbMol-v2. The lowest few of each spin were then relaxed in PBE0-D3(BJ), which also gave the harmonic vibrations. That used x2c-TZVPPall on C and H, and the energies' basis on other atoms.", "energies": "Single points on those structures, each with a search for lower electronic states, in x2c-TZVPPall (quadruple zeta from K on) with added diffuse functions, and with no counterpoise correction. Open shells are unrestricted, and so is a singlet where that lowers it. Each species has the spin that is lowest in ωB97M-V, which is the main method. ωB97M(2) is a double hybrid.", "CCSD(T)": "On restricted Hartree–Fock orbitals, in x2c-TZVPPall, plus MP2's change on going to x2c-QZVPPall with added diffuse functions. Hf to Hg instead have cc-pwCVTZ-PP and cc-pwCVQZ-PP, with core potentials. The valence is correlated, with any shells just under it, and the rest is frozen. It isn't extrapolated to a complete basis.", "thermal_terms": "An ideal gas at 1 bar, of rigid rotors with PBE0-D3(BJ)'s unscaled harmonic vibrations. The entropy of modes under about 100 cm⁻¹ is damped by Grimme's formula. Only one conformer counts, so entropies and free energies of floppy molecules are rough. All the methods share these terms, and the spin–orbit shift.", "charges_and_bond_orders": "Intrinsic charges and spin populations come from the DFT code's own form of intrinsic atomic orbitals, and bond orders are Wiberg–Mayer indices in similar orbitals.", "spin_orbit_coupling": "Only degenerate radicals' first-order lowering is counted, from their PBE0 orbitals, or for a free atom from the DFT code's built-in PBE atom."}, "check_against_measurements": "Bonds like this one missed the check: ωB97M-V puts the first bonds of ZnEt2, CdMe2 and HgMe2 15 to 26% over their measured values, and CCSD(T) is high too. On 36 measured main-group bond enthalpies (nearly all to H, halogens or alkyls, and none of them to Ga or In), ωB97M-V is off by a mean of 10 kJ/mol (3.1%), and passes the marks that were set beforehand.", "check_of_the_search": "Of 139 random reactions that were searched again, with 2.5 times the effort and other random starts, 0 of 263 species and 2 of 32 saddles came out over 4 kJ/mol lower. The largest fall in a barrier was 41 kJ/mol (13%). The reaction enthalpies moved by a mean of 0.1 kJ/mol (0.04%). That leaves out 1 whose repeat hadn't ended.", "products_less_reactants": {"enthalpy_at_298_K_kJ_per_mol": {"ωB97M-V": 322.0, "PBE0-D3(BJ)": 309.7, "r²SCAN-D4": 301.4, "ωB97M(2)": 323.9, "CCSD(T)": 330.9}, "agreement": "The 5 values agree on its sign. They span 30 kJ/mol, or 9% of ωB97M-V's.", "its_parts_kJ_per_mol": {"ωB97M-V electronic energy": 334.0, "spin–orbit shift": 0.0, "PBE0-D3(BJ) zero-point energy": -16.9, "heating to 298 K": 4.9}, "PBE0-D3(BJ)_entropy_at_298_K_J_per_mol_K": 150, "ωB97M-V_Gibbs_energy_at_1_bar_kJ_per_mol": {"298 K": 277, "500 K": 247, "700 K": 216}, "D3(BJ)_dispersion's_part_of_PBE0's_value_kJ_per_mol": 3.4}, "the_broken_bond_in_PBE0-D3(BJ)": {"ligand": "Me", "distances_Å": {"Zn–C": 1.899}, "bond_order": 0.71, "relaxed_force_constant_N_per_m": 249, "ligand's_intrinsic_charge_e": -0.5, "ligand's_Bader_charge_e": -0.3, "electronic_energy_to_part_the_unrelaxed_fragments_kJ_per_mol": 356, "their_relaxation_afterwards_kJ_per_mol": {"the rest": -1, "the ligand": -33}}, "ceilings_on_the_rate": {"method": "A rough ceiling, as no path was searched: the equilibrium constant, times the rate at which the two products would rejoin if every collision of hard spheres 5 Å across did so, and at most kT/h. A barrier to rejoining, a change of spin or the need to line up makes the real rate lower, perhaps by powers of ten. It's the forward rate alone, in the high-pressure limit, so a small molecule at a reactor's pressure can be far slower, and a surface far faster. The rates aren't checked against measurements, and an error of 10 kJ/mol changes one 8-fold at 300 °C. The methods share their entropies, whose error can be tenfold too, and isn't in the spread.", "200 °C": {"log10_of_the_rate_per_s": {"ωB97M-V": -17.7, "PBE0-D3(BJ)": -16.3, "r²SCAN-D4": -15.4, "ωB97M(2)": -17.9, "CCSD(T)": -18.6}, "spread_across_methods_in_powers_of_ten": 3.3, "in_ωB97M-V": {"set_by": "the products' parting", "ΔH_kJ_per_mol": 323, "log10_of_the_prefactor_of_exp(−ΔH/RT)_per_s": 18.0}}, "300 °C": {"log10_of_the_rate_per_s": {"ωB97M-V": -11.5, "PBE0-D3(BJ)": -10.4, "r²SCAN-D4": -9.6, "ωB97M(2)": -11.7, "CCSD(T)": -12.3}, "spread_across_methods_in_powers_of_ten": 2.7, "in_ωB97M-V": {"set_by": "the products' parting", "ΔH_kJ_per_mol": 322, "log10_of_the_prefactor_of_exp(−ΔH/RT)_per_s": 17.9}}, "400 °C": {"log10_of_the_rate_per_s": {"ωB97M-V": -7.1, "PBE0-D3(BJ)": -6.2, "r²SCAN-D4": -5.5, "ωB97M(2)": -7.3, "CCSD(T)": -7.8}, "spread_across_methods_in_powers_of_ten": 2.3, "in_ωB97M-V": {"set_by": "the products' parting", "ΔH_kJ_per_mol": 322, "log10_of_the_prefactor_of_exp(−ΔH/RT)_per_s": 17.8}}}, "species": [{"species": "ZnMeF", "name": "fluoro(methyl)zinc", "formula": "CH3FZn", "spin": "singlet", "starts_relaxed": {"by the learned potential": 24, "by DFT, until clearly higher": 3}, "in_PBE0-D3(BJ)": {"bonds_to_the_centre": [{"ligand": "Me", "count": 1, "distances_Å": {"Zn–C": 1.899}, "bond_order": 0.71, "relaxed_force_constant_N_per_m": 249, "ligand's_intrinsic_charge_e": -0.5}, {"ligand": "F", "count": 1, "distances_Å": {"Zn–F": 1.741}, "bond_order": 0.31, "relaxed_force_constant_N_per_m": 387, "ligand's_intrinsic_charge_e": -0.81}], "angles_degrees": {"C–Zn–F": [180]}, "centre's_charge_e": {"intrinsic": 1.31, "Bader": 1.03}, "dipole_moment_D": 2.79, "highest_filled_level_eV": -8.87, "orbital_gap_eV": 8.11, "zero_point_energy_kJ_per_mol": 98.7, "entropy_at_298_K_J_per_mol_K": 278, "strongest_harmonic_infrared_bands_[cm⁻¹,km/mol]": [[152, 24], [707, 89], [732, 74], [3058, 6], [3149, 8]], "atoms_Å": "Zn 0.000 0.000 0.000; C -0.494 0.942 -1.572; H -1.550 1.215 -1.535; H -0.326 0.323 -2.454; H 0.097 1.853 -1.670; F 0.453 -0.864 1.442"}}, {"species": "ZnF", "name": "zinc monofluoride", "formula": "FZn", "spin": "doublet", "⟨S²⟩_in_ωB97M-V": 0.752, "starts_relaxed": {"by the learned potential": 8, "by DFT, until clearly higher": 1}, "in_PBE0-D3(BJ)": {"bonds_to_the_centre": [{"ligand": "F", "count": 1, "distances_Å": {"Zn–F": 1.776}, "bond_order": 0.37, "relaxed_force_constant_N_per_m": 321, "ligand's_intrinsic_charge_e": -0.84}], "centre's_charge_e": {"intrinsic": 0.84, "Bader": 0.71}, "centre's_intrinsic_spin_population": 0.84, "dipole_moment_D": 2.98, "highest_filled_level_eV": -6.91, "orbital_gap_eV": 3.27, "zero_point_energy_kJ_per_mol": 3.6, "entropy_at_298_K_J_per_mol_K": 233, "strongest_harmonic_infrared_bands_[cm⁻¹,km/mol]": [[608, 75]], "atoms_Å": "Zn 0.000 0.000 0.000; F -0.025 0.589 1.675"}}, {"species": "Me", "name": "methyl radical", "formula": "CH3", "smiles": "[CH3]", "spin": "doublet", "⟨S²⟩_in_ωB97M-V": 0.753}], "run_times": ["search over shapes, conformers and spins, with the learned potential OrbMol-v2, 3 runs (2 to 6 atoms): 9 to 26 s each on 4 vCPUs (AMD EPYC).", "PBE0-D3(BJ) relaxations and vibrations, in the DFT code, 3 runs (2 to 6 atoms): 14 to 60 s each on 4 vCPUs (AMD EPYC, Intel Xeon).", "single points in four functionals, with PBE0's charges and bond orders, in the DFT code, 3 runs (2 to 6 atoms): 15 to 18 s each on 4 vCPUs (AMD EPYC).", "CCSD(T) in a triple-zeta basis, and MP2 in a quadruple-zeta one, in the DFT code (6 atoms): 12 s on 8 vCPUs (AMD EPYC).", "CCSD(T) in a triple-zeta basis, and MP2 in a quadruple-zeta one, in the DFT code, 2 runs (2 to 4 atoms): 4 to 10 s each on 4 vCPUs (AMD EPYC).", "PBE0-D3(BJ) single points of the two unrelaxed fragments, in the DFT code (2 atoms): 5 s on 4 vCPUs (AMD EPYC)."]}